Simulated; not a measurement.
{"formula": "SrBe3O4", "space_group": "P-62c", "property": "point defect", "of": {"defect": "Al on Be's site", "site": ["Be", "4f", "1/3", "2/3", 0.5711]}, "method": {"name": "HSE06 supercell at one k-point, with the atoms held where r²SCAN left them after a search in PBEsol, and corrected for its size", "program": "VASP 6.6.1, with our DFT code for the band gap and the permittivities, and pydefect 0.10.1 for the correction"}, "notes": ["Charges from +1 to −1 were calculated, in a supercell of 112 atoms whose images lie 10.0 Å apart. There, at one mean-value k-point, away from Γ, VASP relaxed twelve defect structures with PBEsol, and then, with r²SCAN, the best at each charge that the defect held. A relaxation stops, often at its first step in the second functional, once it is predicted to gain under 4 meV more in the first or 8 meV in the second, and that gain is counted. One that runs out of steps may have up to 50 meV left. The size correction (after Kumagai and Oba) uses a static permittivity of 8.0 to 8.8 by axis. Of two sites it is on the one that is lowest at a charge of +1, by 1.38 eV in PBEsol. Its other charges were started only there, and on another site its levels may differ.", "Only the nearest neighbours are listed, so longer bonds may be left out.", "The remaining notes are on the crystal's structure and ground state.", "The gap in r²SCAN is typically 20 to 30% too narrow, by our tests."], "caution": "Some of these results are doubtful; see the notes after them.", "structure": {"cell": {"a": 4.587, "c": 8.917}, "sites": [["Sr", "2c", "1/3", "2/3", 0.25], ["Be", "2a", 0, 0, 0], ["Be", "4f", "1/3", "2/3", 0.5711], ["O", "2d", "2/3", "1/3", 0.25], ["O", "6g", 0.3344, 0, 0]], "relaxed_in": "r²SCAN", "starting_structure": "a measured one from the Crystallography Open Database"}, "values": {"host_band_gap_eV": 5.72, "stable_charges": null, "transition_levels": [{"charges": "+1/-1", "above_valence_band_eV": null, "below_conduction_band_eV": null}]}, "ground_state": {"method": "r²SCAN", "program": "our DFT code", "energy_above_hull_meV_per_atom": 0, "magnetic_order": "none"}, "notes_on_the_results": {"notes": ["VASP then ran HSE06 on two of the defect's structures and on the perfect cell, with the atoms held. Those are the states that were stable in r²SCAN or might become so, and the hybrid hasn't tested any other charge. The valence-band top is the perfect cell's highest level, moved by r²SCAN's step from its k-point to the true top, and the gap of 5.7 eV is HSE06's by our DFT code.", "As the Fermi level rises through the gap, the defect's charge seems to go from +1 to −1. (+1/−1) isn't settled: at a charge of 0, the search for a trapped electron found only one that has at most a quarter of its orbital on any one atom, and whose depth this method can't give. Whatever that state's energy, the charges +1 and −1 cross 5.37 eV above the valence-band top and 0.36 eV below the conduction-band bottom, so the donor level is at least that deep. The charge of −1 may not be stable at all, since the state at a charge of 0 may lie lower.", "Counting from the valence-band top, the study from r²SCAN's energies, in the same gap, has (+1/−1) unsettled at 5.40 eV. Not all of that study's levels are settled.", "At a charge of +1, it has 4 O at 1.69 to 1.73 Å, where Be had 4 O at 1.59 to 1.65 Å. At a charge of −1, it has 4 O at 1.76 to 1.87 Å, where Be had 4 O at 1.59 to 1.65 Å, and one O atom has moved 0.7 Å off its site.", "HSE06 often makes so wide a gap too narrow, by a few tenths of an eV or, in the widest, by over 2 eV, so levels may lie further from one edge or both than is given, and one just inside the true gap may be missed."], "on_the_method": {"known_error": "Twenty donors' levels were 0.13 eV from measured ones on average, but the eight deeper than 0.1 eV were 0.3 off and the worst 1.2."}}, "run_times": {"this_property": ["Our DFT code, r²SCAN single point (16 atoms, 75 k-points): 10 s on 4 vCPUs (AMD EPYC).", "Our DFT code, HSE06 single point with band energies (16 atoms, 48 k-points, bands at 1 k-point): 12 s on 16 vCPUs (AMD EPYC).", "Our DFT code, r²SCAN single point with band energies (16 atoms, 196 k-points, bands at 4 k-points): 14 s on 4 vCPUs (Intel Xeon).", "Our DFT code, r²SCAN DFPT Γ-point phonons, permittivity and Born charges with their ground state (16 atoms, 75 k-points, further k-points of its own for the field's response): 21 s on 16 vCPUs (AMD EPYC).", "pydefect, finite-size charge corrections, 20 runs: 2 to 6 s each on 4 vCPUs, summing to 58 s.", "Its runs, timed or not, include those on the perfect crystal, and the semilocal search for the defect's structures."]}}